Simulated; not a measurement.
{"formula": "Ge3SiO8", "space_group": "P3_221", "property": "spin–orbit splittings at the band edges", "method": {"name": "r²SCAN with spin–orbit coupling", "program": "dft", "known_error": "In our tests on 11 semiconductors with no atom heavier than tellurium, r²SCAN's split-off energies were typically 5% under the measured ones (in Carrier and Wei, arXiv:cond-mat/0403409), while its gaps are usually too narrow, and its spin splittings have had only one test against measurement (Sakano et al., arXiv:1205.3005)."}, "notes": ["The bands, and so the gap, were made self-consistent with spin–orbit coupling, with no atom moved.", "The remaining notes are on the crystal's structure and ground state.", "The gap in r²SCAN is typically 20 to 30% too narrow, by our tests."], "values": {"r²SCAN_gap_without_the_coupling_eV": 4.61, "r²SCAN_gap_with_the_coupling_eV": 4.61, "valence_top_at": "K", "conduction_bottom_at": "Γ", "valence_spin_splitting_meV": 0, "conduction_spin_splitting_meV": 0, "conduction_spin_splitting_coefficient_α_eV_Å": "under 0.05"}, "structure": {"cell": {"a": 9.944, "c": 5.6}, "sites": [["Ge", "3a", 0.2703, 0, "2/3"], ["Ge", "6c", 0.2274, 0.73, 0.0142], ["Si", "3a", 0.7774, 0, "2/3"], ["O", "6c", 0.0523, 0.7101, 0.109], ["O", "6c", 0.0579, 0.1987, 0.0944], ["O", "6c", 0.1476, 0.4494, 0.4339], ["O", "6c", 0.1943, 0.5485, 0.9233]], "relaxed_in": "r²SCAN", "starting_structure": "an ordered model of a disordered alloy, made by putting other elements into a structure from the Materials Project or the Crystallography Open Database and relaxing it with the learned potential PET-OMat"}, "ground_state": {"method": "r²SCAN", "program": "dft", "energy_above_hull_meV_per_atom": 51, "magnetic_order": "none"}, "notes_on_the_results": {"notes": ["Without the coupling, neither edge is a threefold level that lies clear of the other bands, so no split-off energy is given.", "Spins at the valence edge: the band's two branches lie within 1 meV of each other. The edge is a valley away from the k-points at which time reversal makes them meet, so it has no linear coefficient.", "Spins at the conduction edge: the band's two branches lie within 1 meV of each other. Near Γ they have no splitting that is linear in k, or one with a coefficient under 0.05 eV Å."]}, "run_times": {"this_property": ["r²SCAN+SOC single point with band energies (36 atoms, 36 k-points, with a search for the band edges over many further k-points): 1.7 min on 16 vCPUs (AMD EPYC)."]}}